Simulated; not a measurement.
{"material": "amorphous W₆₄Y₃₆", "family": "amorphous metals", "design": {"base": "W", "second": "Y", "second_percent": 36, "third": null, "third_percent": 0, "fourth": null, "fourth_percent": 0}, "nominal_atomic_percent": {"W": 64.0, "Y": 36.0}, "method": "One cell of this glass, which learned potentials quenched from the melt and DFT then relaxed. One cell's values scatter about the glass's. So fast a quench leaves more disorder than a real glass has, and the composition may really crystallise or unmix. VASP then calculated the cells in r²SCAN at one k-point, without spin. A cell counts as relaxed if no force is over 0.15 eV/Å. For the moduli, our DFT code relaxed the atoms of this cell further, to a tolerance of 0.01 eV/Å, in r²SCAN at one k-point, at VASP's volume and with spin treated as in VASP. No atom moved by more than 0.11 Å. Our DFT code then relaxed the atoms again under each of six strains, at ±1%. A cell gives no moduli if an atom then moves by over 0.15 Å. One k-point is coarse for a metal, so a finer mesh could move the moduli either way. The moduli are Voigt's averages, an upper bound. Neighbours are counted within the mean of their solid-angle shells, and their means are over the atoms. The mean bond length averages each kind of bond's median. The formation energy is from the elements' crystals and molecules, whose runs had their own cutoff and k-meshes, with no correction.", "check_against_measurements": {"summary": "Against measurements on amorphous metals, this method's mean error, and its root-mean-square error in a change, were: density 3% high and 9% (31 cases); Young's modulus 9% low and 17% (58 cases, and 2 with no value). Over amorphous materials of all sorts, they were 1% high and 2% for 50 bond lengths, and 1% high and 13% for 53 coordination numbers. No formation energy or thermal conductivity was compared. Magnetisations were compared almost only for alloys rich in Fe, Co and Ni. The spins start parallel, so a dilute alloy can keep a moment here and really be no ferromagnet, as Co₄₅Y₅₅ did, with 0.12 T. Moduli for which DFT relaxed the atoms under strain, as here, weren't compared with measurements. In those that were, a learned potential proposed how the atoms shift, which relaxes them less fully, and so gives stiffer values. So this record's method is probably further below measured moduli, on average, than that comparison shows.", "properties": {"density": {"bar": "missed, with an error in a change of 9%, against a bar of 5.5% and 80% for predicting no change", "least_change_taken_as_resolved": "10%"}, "Young's modulus": {"bar": "unchecked", "least_change_taken_as_resolved": "22%"}}}, "caution": "Some of these results are doubtful; see the notes after them.", "atoms_in_the_cell": {"W": 64, "Y": 36}, "density_g_per_cm3": 11.343, "youngs_modulus_gpa": 71.775, "mean_coordination": 12.38, "mean_bond_length_angstrom": 3.134, "formation_energy_ev_per_atom": 0.407, "bulk_modulus_gpa": 94.082, "shear_modulus_gpa": 26.141, "failures": [], "structure_from_the_learned_potential": {"cubic_cell_side_angstrom": 13.027, "positions_angstrom": {"W": [[2.037, 1.472, 7.145], [12.318, 8.253, 12.014], [11.796, 12.281, 4.442], [11.228, 10.341, 0.254], [7.582, 5.69, 10.079], [2.967, 8.057, 8.57], [4.308, 3.295, 12.868], [0.005, 8.21, 9.419], [1.139, 5.888, 5.348], [0.64, 11.758, 6.633], [6.228, 5.492, 12.4], [0.055, 3.887, 6.806], [12.821, 10.778, 10.856], [4.371, 1.819, 8.734], [3.292, 12.602, 8.551], [0.661, 10.271, 4.334], [10.871, 12.622, 6.947], [10.318, 2.479, 12.071], [11.407, 9.918, 5.87], [0.433, 8.797, 1.768], [2.668, 10.102, 2.229], [2.18, 8.153, 4.138], [6.812, 3.607, 1.216], [6.384, 12.966, 9.271], [3.558, 6.059, 12.465], [1.156, 6.063, 10.589], [2.197, 12.079, 11.086], [10.702, 8.177, 8.041], [10.328, 6.861, 10.412], [8.254, 8.107, 9.005], [0.749, 6.042, 2.782], [12.086, 6.737, 6.596], [3.442, 5.592, 3.867], [1.018, 10.846, 0.135], [12.462, 3.145, 10.691], [9.614, 4.107, 10.235], [5.327, 1.078, 0.692], [1.538, 6.036, 7.989], [12.323, 1.243, 3.048], [2.492, 4.461, 1.48], [8.268, 12.843, 7.558], [11.065, 9.926, 3.062], [12.382, 7.813, 4.211], [11.667, 5.299, 11.95], [1.449, 3.481, 8.932], [2.934, 7.337, 1.693], [12.962, 11.797, 2.137], [9.374, 3.345, 1.374], [3.491, 7.111, 6.169], [11.985, 5.384, 8.99], [9.344, 10.502, 7.739], [12.665, 1.429, 5.853], [7.83, 10.616, 9.768], [4.668, 0.441, 11.322], [2.541, 1.823, 10.573], [1.743, 10.482, 8.841], [12.024, 10.596, 8.404], [3.891, 11.576, 0.098], [8.934, 5.053, 12.541], [10.392, 9.691, 10.509], [1.637, 3.827, 12.02], [0.79, 6.342, 0.168], [0.837, 8.685, 6.782], [5.038, 5.547, 1.785]], "Y": [[5.271, 8.695, 0.534], [3.532, 3.951, 6.506], [9.937, 12.772, 10.192], [5.555, 7.655, 10.362], [5.281, 11.644, 2.757], [0.172, 0.384, 9.102], [3.319, 10.317, 6.059], [4.729, 10.572, 10.141], [8.371, 9.929, 1.903], [5.369, 8.113, 3.895], [6.591, 4.543, 4.457], [6.333, 10.167, 7.229], [9.361, 5.441, 7.443], [7.213, 2.409, 11.474], [4.416, 2.625, 3.058], [12.61, 0.515, 12.445], [9.186, 8.012, 5.205], [10.088, 12.938, 1.516], [2.313, 1.031, 0.819], [7.394, 1.235, 2.819], [6.102, 6.563, 7.306], [2.043, 12.938, 4.191], [4.166, 4.696, 9.873], [1.33, 3.134, 4.029], [8.441, 8.222, 12.156], [10.765, 2.427, 8.19], [2.329, 8.817, 11.691], [11.31, 4.653, 4.317], [8.006, 6.25, 2.142], [9.704, 1.717, 5.107], [8.672, 11.429, 4.846], [10.982, 7.068, 1.422], [7.13, 11.918, 12.407], [5.438, 0.566, 6.176], [7.223, 2.86, 8.046], [12.403, 3.592, 1.165]]}}, "structure_relaxed_by_dft": {"cubic_cell_side_angstrom": 12.988, "positions_angstrom": {"W": [[2.028, 1.163, 6.885], [12.333, 8.21, 11.988], [11.766, 12.233, 4.396], [11.207, 10.334, 0.268], [7.566, 5.703, 10.133], [2.889, 7.966, 8.663], [4.326, 3.255, 12.797], [0.005, 8.207, 9.382], [1.122, 5.818, 5.354], [0.688, 11.785, 6.576], [6.262, 5.424, 12.439], [0.048, 3.819, 6.831], [12.775, 10.694, 10.802], [4.414, 1.844, 8.803], [3.248, 12.605, 8.516], [0.62, 10.211, 4.277], [10.874, 12.641, 6.935], [10.29, 2.517, 12.009], [11.388, 9.943, 5.892], [0.442, 8.749, 1.674], [2.733, 10.008, 2.201], [2.169, 8.118, 4.086], [6.754, 3.63, 1.284], [6.336, 12.916, 9.226], [3.587, 6.036, 12.408], [1.18, 6.041, 10.533], [2.229, 12.037, 11.033], [10.622, 8.159, 8.052], [10.231, 6.885, 10.43], [8.216, 8.125, 9.006], [0.758, 6.031, 2.779], [12.019, 6.742, 6.587], [3.428, 5.561, 3.889], [1.017, 10.836, 0.088], [12.43, 3.152, 10.609], [9.556, 4.144, 10.206], [5.204, 1.02, 0.736], [1.491, 5.981, 7.941], [12.382, 1.18, 2.89], [2.508, 4.463, 1.468], [8.253, 12.822, 7.54], [11.044, 9.867, 3.021], [12.338, 7.815, 4.174], [11.718, 5.3, 11.807], [1.514, 3.458, 8.949], [2.954, 7.297, 1.644], [12.908, 11.73, 2.096], [9.249, 3.248, 1.391], [3.401, 7.127, 6.207], [11.932, 5.43, 9.004], [9.359, 10.513, 7.752], [12.63, 1.365, 5.811], [7.822, 10.582, 9.762], [4.718, 0.398, 11.29], [2.673, 1.876, 10.661], [1.731, 10.458, 8.764], [12.002, 10.587, 8.377], [3.802, 11.469, 0.046], [8.971, 5.037, 12.601], [10.312, 9.699, 10.561], [1.613, 3.838, 11.987], [0.845, 6.307, 0.166], [0.804, 8.651, 6.722], [5.031, 5.57, 1.811]], "Y": [[5.314, 8.703, 0.54], [3.514, 3.827, 6.511], [9.922, 12.792, 10.201], [5.552, 7.649, 10.353], [5.268, 11.591, 2.758], [0.212, 0.457, 9.095], [3.32, 10.308, 6.019], [4.718, 10.512, 9.963], [8.321, 9.96, 2.057], [5.365, 8.117, 3.893], [6.526, 4.519, 4.525], [6.437, 10.133, 7.046], [9.276, 5.427, 7.389], [7.202, 2.355, 11.487], [4.348, 2.617, 3.094], [12.52, 0.497, 12.414], [9.141, 8.025, 5.221], [10.026, 12.964, 1.529], [2.222, 1.084, 0.808], [7.288, 1.186, 2.804], [6.058, 6.652, 7.285], [2.116, 12.832, 3.98], [4.241, 4.708, 9.823], [1.262, 3.087, 4.001], [8.443, 8.199, 12.27], [10.67, 2.449, 8.15], [2.394, 8.804, 11.625], [11.23, 4.708, 4.348], [8.01, 6.24, 2.273], [9.748, 1.784, 4.968], [8.685, 11.488, 4.853], [10.927, 6.992, 1.406], [7.072, 11.794, 12.386], [5.325, 0.509, 6.15], [7.177, 2.86, 7.962], [12.27, 3.643, 1.192]]}}, "notes_on_the_results": {"known_limit": "A later test found that the cells of amorphous W₆₄Y₃₆ have partly unmixed. On average, W is 78% of the atoms in a cell's richer half and 45% in the other, where a random mix would give about 72% and 56%. The means over the cells may therefore depend on their size, and needn't be a uniform film's."}, "run_times": ["tight r²SCAN relaxation in our DFT code, 6 runs (100 atoms): 43 to 127 s each on 16 vCPUs (AMD EPYC, Intel Xeon).", "r²SCAN relaxations in our DFT code at a strain of each sign, 25 runs (100 atoms): 59 to 252 s each on 16 vCPUs (AMD EPYC, Intel Xeon)."]}